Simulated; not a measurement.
{"formula": "Rb3Ta2AsS11", "space_group": "Cc", "property": "relaxed structure and ground state", "method": {"name": "revPBE", "program": "dft", "in_general": "The crystal is relaxed with density functional theory in a plane-wave PAW code, using revPBE, a GGA functional, with spin. DFT starts from a learned potential's guess (PET-MAD or PET-OMat) where that lies near the starting structure, and from the starting structure too where the guess goes far. A few collinear magnetic orders are tried wherever a moment survives, and the relaxation keeps the starting symmetry unless such an order lowers it. All this is at 0 K, for perfectly ordered crystals, without zero-point energy, spin–orbit coupling, a Hubbard U or long-range dispersion forces."}, "structure": {"cell": {"a": 14.866, "b": 14.706, "c": 10.388, "beta": 98.07}, "sites": [["Rb", "4a", 0, 0.055, 0], ["Rb", "4a", 0.1506, 0.3544, 0.7661], ["Rb", "4a", 0.2846, 0.0453, 0.6234], ["Ta", "4a", 0.2138, 0.2158, 0.2824], ["Ta", "4a", 0.3961, 0.3009, 0.1127], ["As", "4a", 0.4763, 0.1854, 0.8583], ["S", "4a", 0.0344, 0.1479, 0.6946], ["S", "4a", 0.1102, 0.2719, 0.094], ["S", "4a", 0.1278, 0.3038, 0.431], ["S", "4a", 0.1661, 0.0742, 0.3219], ["S", "4a", 0.2258, 0.2034, 0.0458], ["S", "4a", 0.297, 0.4349, 0.0611], ["S", "4a", 0.3022, 0.3856, 0.2504], ["S", "4a", 0.3356, 0.248, 0.4671], ["S", "4a", 0.3834, 0.1858, 0.308], ["S", "4a", 0.4082, 0.3222, 0.8757], ["S", "4a", 0.4312, 0.1372, 0.0506]], "relaxed_in": "revPBE", "starting_structure": "a measured one from the Crystallography Open Database", "before_relaxation": {"space_group": "Cc", "cell": {"a": 14.44, "b": 12.801, "c": 9.569, "beta": 99.29}, "sites": [["Rb", "4a", 0, 0.0663, 0], ["Rb", "4a", 0.1193, 0.4194, 0.7569], ["Rb", "4a", 0.2507, 0.0773, 0.6703], ["Ta", "4a", 0.2014, 0.2295, 0.277], ["Ta", "4a", 0.3872, 0.2915, 0.0916], ["As", "4a", 0.4683, 0.1561, 0.8298], ["S", "4a", 0.0332, 0.1669, 0.6801], ["S", "4a", 0.0978, 0.3037, 0.073], ["S", "4a", 0.1197, 0.3425, 0.4296], ["S", "4a", 0.1335, 0.0831, 0.33], ["S", "4a", 0.2045, 0.2077, 0.0213], ["S", "4a", 0.3, 0.4543, 0.0349], ["S", "4a", 0.306, 0.4042, 0.241], ["S", "4a", 0.3334, 0.2501, 0.4741], ["S", "4a", 0.3675, 0.1667, 0.303], ["S", "4a", 0.4019, 0.3134, 0.838], ["S", "4a", 0.4046, 0.1026, 0.0206]]}}, "values": {"volume_Å3_per_atom": 33.07, "density_g_per_cm3": 3.09, "formation_energy_eV_per_atom": -0.817, "band_gap_eV": 1.91, "least_direct_gap_eV": 1.97, "magnetic_order": "none"}, "measured": ["The calculation began from the structure of COD 4101694 (Bera et al., Journal of the American Chemical Society, 2008, doi:10.1021/ja807928d)."], "notes_on_the_results": {"notes": ["Relaxed Rb₃Ta₂AsS₁₁: space group Cc, 34 atoms in the primitive cell, 33.07 Å³ per atom, 3.09 g/cm³", "Neighbours: Rb1 has 10 S at 3.56 to 3.98 Å [1 more S at 4.53 Å]. Rb2 has 8 S at 3.52 to 4.10 Å [2 more S at 4.45 to 4.49 Å]. Rb3 has 7 S at 3.39 to 4.18 Å and 1 As at 4.05 Å [1 more S at 4.30 Å]. Ta1 has 7 S (6 at 2.26 to 2.54 and 1 at 2.86 Å) [distorted TaS₇ pentagonal bipyramid]. Ta2 has 7 S at 2.24 to 2.91 Å [distorted TaS₇ pentagonal bipyramid]. As has 3 S (1 at 2.27, 1 at 2.28 and 1 at 2.31 Å) and 1 Rb at 4.05 Å. S1 has 1 Ta at 2.24 Å and 3 Rb (1 at 3.52, 1 at 3.56 and 1 at 3.60 Å). S2, S6 and S8 have 1 S at 2.09 to 2.11 Å, 1 Ta at 2.46 to 2.49 Å (S–S–Ta 65 to 66°) and 2 Rb at 3.53 to 3.77 Å. S3 has 1 As at 2.28 Å, 1 Ta at 2.50 Å (As–S–Ta 114°) and 1 Rb at 3.53 Å. S4 has 1 Ta at 2.26 Å and 4 Rb at 3.39 to 3.88 Å. S5 has 1 S at 2.11 Å, 2 Ta at 2.50 and 2.91 Å and 3 Rb (1 at 3.70, 1 at 3.82 and 1 at 3.98 Å). S7 has 1 S at 2.09 Å, 2 Ta at 2.47 and 2.86 Å and 1 Rb at 3.74 Å. S9 has 1 S at 2.10 Å, 2 Ta at 2.54 and 2.67 Å and 2 Rb at 4.07 and 4.10 Å. S10 and S11 have 1 As at 2.27 to 2.31 Å, 1 Ta at 2.51 to 2.56 Å (As–S–Ta 91 to 94°) and 2 Rb at 3.60 to 3.87 Å. The shortest Ta–Ta distance is 3.65 Å.", "DFT ends in this structure from a learned potential's guess, which lay near the starting structure.", "Formation energy: −0.817 eV per atom, from bcc Rb (space group Im-3m), bcc Ta (space group Im-3m), grey As (space group R-3m) and orthorhombic S₈ (space group Fddd).", "Magnetism: no moments survive from a start with parallel spins.", "Band gap (revPBE): 1.91 eV, indirect, from Γ to a point near k = (0.78, 0, 0.39). The least direct gap is 1.97 eV, at a point near k = (0.67, 0, 0.33). Here k is in the reciprocal axes of the conventional cell."]}, "run_times": {"this_calculation": ["The learned potential PET-MAD, first guess at the structure, which DFT may not use (34 atoms): 19 s on 4 vCPUs (AMD EPYC).", "revPBE single point (34 atoms, 12 k-points, spin-polarised): 36 s on 4 vCPUs (AMD EPYC).", "revPBE single point (34 atoms, 48 k-points): 50 s on 16 vCPUs (AMD EPYC).", "revPBE relaxation, 2 runs (34 atoms, 12 k-points): 9 s (2 steps) and 36 s (15 steps) on 16 vCPUs (AMD EPYC).", "revPBE single point with band energies, 3 runs (34 atoms, 12 k-points): from 15 s (bands at 15 k-points) to 71 s (bands at 31 k-points) on 16 vCPUs (AMD EPYC), summing to 1.9 min.", "Together these used 59 vCPU-minutes."]}}